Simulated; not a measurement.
{"formula": "BaMgGe", "space_group": "P4/nmm", "property": "surface energy and work function", "of": {"face": "(1 0 1)", "termination": "Ba, with Mg at 0.65 Å beneath it as cut"}, "method": {"name": "r²SCAN on a slab", "program": "dft", "known_error": "In our r²SCAN tests, work functions were 0.2 eV too low on average and up to 0.7 (37 faces of 16 crystals), and five elements' mean surface energies within 21% of measurement; compounds' are untested."}, "notes": ["The surface stress is rough: in our test on one face of a metal, it went from 0.8 to 1.9 N/m with the mesh and the thickness.", "The slab is bare and stoichiometric. A learned potential (PET-OMat) chose its cut and starting positions, from which r²SCAN relaxed it. A reconstruction may have been missed, and no other thickness was tried."], "caution": "The crystal's structure or ground state is in some doubt; see the notes after the results.", "structure": {"origin_choice": 2, "cell": {"a": 4.675, "c": 7.899}, "sites": [["Ba", "2c", 0.25, 0.25, 0.3379], ["Mg", "2a", 0.75, 0.25, 0], ["Ge", "2c", 0.25, 0.25, 0.795]], "relaxed_in": "r²SCAN", "starting_structure": "a measured one from the Crystallography Open Database", "slab": {"atoms": 24, "thickness_A": 16.1, "surface_cell": {"a": 4.68, "b": 9.18, "gamma": 90.0}}}, "values": {"surface_energy_J_per_m2": 0.75, "work_function_eV": 1.83, "tensile_surface_stress_averaged_over_directions_N_per_m": 1.1, "outer_atoms_move_out_from_slab_middle_A": {"Ba": -0.09}}, "ground_state": {"method": "r²SCAN", "program": "dft", "energy_above_hull_meV_per_atom": 0, "magnetic_order": "none"}, "notes_on_the_results": {"notes": ["The cut breaks 14.0 Ba–Mg (3.55 Å), 9.3 Ba–Ge (3.47 Å), 4.7 Ba–Ba (4.18 Å), 4.7 Mg–Ge (2.84 Å) and 4.7 Mg–Mg (3.31 Å) bonds per nm², for the two new faces together.", "The remaining notes are on the crystal's structure and ground state.", "Learned potentials relaxed some other structures of this formula and put them higher, and DFT didn't calculate them, so one may still be lower."]}, "run_times": {"this_property": ["The learned potential PET-OMat, first guess at the structure, which DFT may not use (6 atoms): 12 s on 4 vCPUs (AMD EPYC).", "The learned potential PET-OMat, screening and relaxations of candidate slabs, 3 runs (at most 112 atoms): from 30 s (1 face) to 84 s (12 faces) on 16 vCPUs (Intel Xeon), summing to 2.6 min.", "r²SCAN relaxation in a fixed cell, 4 runs (cell with vacuum): from 14 s (12 atoms, 64 k-points, 3 steps) to 79 s (36 atoms, 24 k-points, 5 steps) on 16 vCPUs (AMD EPYC), summing to 2.3 min.", "r²SCAN single point, 4 runs: from 32 s (6 atoms, 1,296 k-points) to 66 s (6 atoms, 1,224 k-points) on 4 vCPUs (AMD EPYC), summing to 3.0 min.", "r²SCAN single point, 4 runs: from 18 s (18 atoms, 84 k-points, cell with vacuum) to 81 s (36 atoms, 48 k-points, cell with vacuum) on 16 vCPUs (AMD EPYC), summing to 2.4 min.", "Together these used 2.2 vCPU-hours.", "These runs were for 4 cuts of its faces together."]}}